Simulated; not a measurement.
{"formula": "KH2SI", "space_group": "Pmma", "property": "effective masses", "method": {"name": "r²SCAN+rVV10 without spin–orbit coupling or phonons, as the bare bands' conductivity masses, averaged over each edge's carriers at 300 K", "program": "The DFT code and BoltzTraP2 26.3.1", "known_error": "In our tests against HSE06 with spin–orbit coupling, r²SCAN's mean masses were 8% off for the electrons of 12 semiconductors and 13% off for the holes of nine, which were mostly too light."}, "notes": ["The layers lie in the ab plane.", "A carrier's mass is the harmonic mean over directions.", "The distance to the next band is the least at one k-point, among the states within 0.1 eV of the edge.", "Spin–orbit coupling on its heavy atoms can change the masses markedly.", "Spin–orbit coupling splits a degenerate valence top, and can make the holes' density-of-states mass lighter.", "Coordinates of k are in the reciprocal axes of the conventional cell.", "The remaining notes are on the crystal's structure and ground state.", "The gap in r²SCAN+rVV10 is typically 20 to 30% too narrow, by our tests.", "With spin–orbit coupling a gap in r²SCAN+rVV10 is usually too narrow, so it needn't be nearer the real one than the gap without."], "caution": "Some of these results are doubtful; see the notes after them.", "values": {"electron_mass_mₑ": 0.44, "electron_masses_by_direction_mₑ": {"along c": 0.39, "along a": 0.43, "along b": 0.52}, "electron_mass_within_layers_mₑ": 0.47, "electron_density_of_states_mass_mₑ": 0.43, "effective_density_of_conduction_states_at_300_K_per_cm3": 7.1e+18, "conduction_bottom_at": "Γ", "distance_to_the_next_conduction_band_eV": 0.79, "hole_mass_mₑ": 1.9, "hole_masses_by_direction_mₑ": {"along c": 1.0, "along b": 1.8, "along a": 12}, "hole_mass_within_layers_mₑ": 3.1, "hole_density_of_states_mass_mₑ": 3.7, "effective_density_of_valence_states_at_300_K_per_cm3": 1.8e+20, "valence_top_at": "zone-boundary point k = (0.5, 0, 0)", "distance_to_the_next_valence_band_eV": 0.0}, "structure": {"cell": {"a": 9.267, "b": 4.915, "c": 6.459}, "sites": [["K", "2a", 0, 0, 0], ["H", "4k", 0.25, 0.1989, 0.5043], ["S", "2e", 0.25, 0, 0.3591], ["I", "2f", 0.25, 0.5, 0.8665]], "relaxed_in": "r²SCAN+rVV10", "starting_structure": "a calculated one, made by putting other elements into a structure from the Materials Project or the Crystallography Open Database and relaxing it with the learned potential PET-OMat"}, "ground_state": {"method": "r²SCAN+rVV10", "program": "dft", "energy_above_hull_meV_per_atom": 37, "magnetic_order": "none"}, "notes_on_the_results": {"notes": ["Two bands meet at the valence top, to within 5 meV.", "With spin–orbit coupling the valence top is at Γ, so the holes' masses may differ from these."]}, "run_times": {"this_property": ["r²SCAN+rVV10 single point with band energies, 3 runs (10 atoms, 36 k-points): from 13 s (bands at 1 k-point) to 14 s (bands at 46 k-points) on 4 vCPUs (Intel Xeon), summing to 41 s.", "r²SCAN+rVV10 single point with band energies, 4 runs (10 atoms, 36 k-points): from 9 s to 17 s (both of those: bands at 320 k-points) on 16 vCPUs (Intel Xeon), summing to 47 s.", "BoltzTraP2, band interpolation and Boltzmann transport (10 atoms, 7 bands, 485 irreducible k-points): 11 s on 4 vCPUs (AMD EPYC).", "Together these used 16 vCPU-minutes."]}}